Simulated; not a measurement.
{"formula": "MnGeO3", "space_group": "R-3", "property": "electronic permittivity and Born charges", "method": {"name": "HSE06 perturbation theory, with the ions held, on the structure from r²SCAN+U (U = 1.7 eV on Mn), in its magnetic order", "program": "dft", "known_error": "In our tests of HSE06 on 15 magnetic insulators, beside four in which it gave no value or didn't finish, the electronic permittivity was typically 6% from the measured one, and no crystal's mean error was much over 10%, except in two compounds of Eu, whose values were 20 and 51% too high."}, "notes": ["The indices and the reflectance, at normal incidence, hold well below the gap and above the vibrations, and the polarisability is by Clausius and Mossotti's relation. A single permittivity is a mean over directions, and the single index and the reflectance follow from the mean electronic permittivity. The principal indices are listed lowest first, and the birefringence is their spread.", "Tensors have x along a and y in the plane of a and b, and a Born tensor is that of the atom at its site's listed position, with a row for each direction of the field.", "The structure's stability wasn't tested in HSE06.", "The remaining notes are on the crystal's structure and ground state.", "The measured crystal that matches it was made under high pressure, and may be only metastable at normal pressure.", "In our tests on oxides of divalent Mn or Ni, the gap in r²SCAN with a U was mostly too narrow, by up to 1.8 eV.", "r²SCAN+U can choose the wrong magnetic order, or give one to a crystal that really has none."], "values": {"electronic_permittivity": 3.87, "refractive_index": 1.97, "principal_refractive_indices": [1.942, 1.979, 1.979], "birefringence": 0.036, "reflectance_below_the_gap": 0.106, "electronic_polarisability_Å3_per_formula_unit": 6.11, "electronic_permittivity_tensor": [[3.92, 0, 0], [0, 3.92, 0], [0, 0, 3.77]], "born_charges_e": [{"site": "Mn", "mean": 2.47, "tensor": [[2.39, 0.04, 0], [-0.04, 2.39, 0], [0, 0, 2.65]]}, {"site": "Ge", "mean": 3.96, "tensor": [[4.19, -0.07, 0], [0.07, 4.19, 0], [0, 0, 3.51]]}, {"site": "O", "mean": -2.15, "tensor": [[-2.29, -0.21, 0.35], [-0.23, -2.1, -0.24], [0.4, -0.31, -2.05]]}]}, "measured": ["Measured on MnGeO3 (orthopyroxene (enstatite type), Pbca): refractive index 1.826 (single crystal, at 589 nm, least principal value).", "Measured on MnGeO3 (orthopyroxene (enstatite type), Pbca): refractive index 1.834 (single crystal, at 589 nm, greatest principal value)."], "structure": {"cell": {"a": 5.021, "c": 14.395}, "sites": [["Mn", "6c", 0, 0, 0.1363], ["Ge", "6c", 0, 0, 0.3427], ["O", "18f", 0.0128, 0.3824, 0.9261]], "relaxed_in": "r²SCAN+U (U = 1.7 eV on Mn)", "starting_structure": "a measured one from the Crystallography Open Database"}, "ground_state": {"method": "r²SCAN+U", "program": "dft", "energy_above_hull_meV_per_atom": 0, "magnetic_order": "antiferromagnetic"}, "run_times": {"this_property": ["HSE06 single point (10 atoms, 50 k-points, spin-polarised): 43 s on 16 vCPUs (Intel Xeon).", "HSE06 DFPT permittivity and Born charges with their ground state, 2 runs (10 atoms, spin-polarised): 4.6 min (50 k-points) and 12 min (196 k-points) on 16 vCPUs (AMD EPYC).", "Together these used 4.6 vCPU-hours."]}}